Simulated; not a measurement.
{"formula": "YIrIn2", "space_group": "Cmcm", "property": "optical response and colour of a metal", "method": {"name": "r²SCAN", "program": "dft", "known_error": "In our tests on 21 metals, its reflectance near 633 nm missed the measured one by 4 percentage points in the median, but by 19 to 28 in copper, TiN and AuAl₂, and in an earlier test by 38 in VN."}, "notes": ["The spectrum is that of independent particles, without local fields or spin–orbit coupling. The free electrons' damping isn't calculated, but taken as 0.1 eV. The transitions between bands are smeared by 0.1 eV, and their lifetimes, which would smooth peaks and dips, are left out.", "A reflectance is a flat surface's at normal incidence, and the colour is that of its mirror reflection in daylight. They and ε are means over polarisations. The film is free-standing and has that mean ε, and the sunlight is AM1.5G. The sphere is far smaller than the wavelength, and a value for a range is a mean over photon energy. The dip is the lowest clear local minimum from 390 to 750 nm, and its place is only rough.", "The lowest plasmon is taken as the first energy at which ε₁ rises through zero with an ε₂ under 2, or under 5 if that zero is sharp. The strongest peak of energy loss can lie far higher. Over 8 eV ε₁ often grazes zero, so the plasmon can be many eV wide, and another zero could have counted. Its energy hasn't been tested against measurement."], "values": {"unscreened_plasma_energy_of_free_electrons_eV": 4.28, "least_unscreened_plasma_energy_over_polarisations_eV": 3.81, "polarisation_of_plasmon_and_onset": "along c", "lowest_plasmon_eV": 12.71, "interband_onset_eV": null, "reflectance_percent": {"450 nm": 51, "550 nm": 51, "633 nm": 51, "650 nm": 51}, "permittivity_at_633_nm": {"ε1": 2.4, "ε2": 18}, "dip_in_reflectance": {"wavelength_nm": 490, "reflectance_percent": 48}, "interband_ε2": {"0.5 eV": 42, "0.75 eV": 27, "1 eV": 27, "1.25 eV": 20, "1.5 eV": 19, "2 eV": 18, "3 eV": 16, "5 eV": 8.1}, "colour_CIELAB": {"L*": 76, "a*": 1, "b*": 0, "C*": 1}, "sunlight_absorbed_by_an_opaque_piece_percent": 45, "daylight_through_a_10_nm_film_percent": 26, "width_of_hyperbolic_range_eV": 0.0, "absorption_of_a_small_sphere_in_water_um2_per_um3": {"400 to 700 nm": 14, "700 to 1350 nm": 6.4}, "mean_interband_ε2_from_800_to_2500_nm": 26}, "structure": {"cell": {"a": 4.304, "b": 10.226, "c": 7.94}, "sites": [["Y", "4c", 0, 0.0708, 0.25], ["Ir", "4c", 0, 0.7797, 0.25], ["In", "8f", 0, 0.3566, 0.0505]], "relaxed_in": "r²SCAN", "starting_structure": "a calculated one from the Alexandria database"}, "ground_state": {"method": "r²SCAN", "program": "dft", "energy_above_hull_meV_per_atom": 0, "magnetic_order": "none"}, "notes_on_the_results": {"notes": ["The free electrons' plasma energy is 4.28 eV (4.4 along a, 3.8 along b and 4.6 along c). The plasmon is given for light polarised along c, where the crystal conducts best. That polarisation's ε₁ first rises through zero at 1.67 eV, but with an ε₂ of 15 that is too damped to count as a plasmon. The lowest zero that is sharp, or has little loss, is the plasmon at 12.71 eV.", "For light polarised along c, the ε₂ of the transitions between bands is already over 1 at 0.3 eV, the lowest energy that is looked at, so no onset is given. A clear window, in which it stays under 1 just above the plasmon, is looked for only where the plasmon lies under 5 eV.", "At 633 nm, by axis, ε is −5.0 + 21i along a, 7.5 + 18i along b and 4.7 + 16i along c. Depending on the polarisation, it reflects 59% along a, 47% along b and 46% along c, a contrast of 13 points.", "The absorption of a small sphere of it in water has no strong, clear peak between 0.5 and 5 eV, but rises to 60 μm² per μm³ by 5 eV. The sphere's plasmon needs ε₁ near −3.5 and a small ε₂.", "From 3.96 eV to 5.74 eV, ε₁ is negative for one polarisation and positive for another, and that is the widest of several such stretches. But to count as hyperbolic it has to be larger in size than ε₂ in both, and no such range is 0.05 eV wide. Within that stretch it comes nearest at 4.79 eV, where ε is 1.9 + 8.2i along a, −2.0 + 8.5i along b and −0.67 + 7.8i along c."]}, "run_times": {"this_property": ["r²SCAN single point with independent-particle optics (8 atoms, 400 k-points, 200-point k-mesh for the optics, 126 bands, k·p interpolation between the k-points): 1.7 min on 4 vCPUs (AMD EPYC)."]}}